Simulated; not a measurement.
{"formula": "Cs2Ag2GeS4", "space_group": "Fddd", "property": "spin–orbit splittings at the band edges", "method": {"name": "r²SCAN with spin–orbit coupling", "program": "dft", "known_error": "In our tests on 11 semiconductors with no atom heavier than tellurium, r²SCAN's split-off energies were typically 5% under the measured ones (in Carrier and Wei, arXiv:cond-mat/0403409), while its gaps are usually too narrow, and its spin splittings have had only one test against measurement (Sakano et al., arXiv:1205.3005)."}, "notes": ["The bands, and so the gap, were made self-consistent with spin–orbit coupling, with no atom moved.", "The crystal has an inversion, which with time reversal keeps every level twofold, so no band's spins are split.", "Coordinates of k are in the reciprocal axes of the conventional cell.", "The remaining notes are on the crystal's structure and ground state.", "r²SCAN+rVV10 puts Cu's and Ag's filled d levels too high, so such a compound's gap is typically 0.6 to 1.1 eV too narrow, and can close."], "structure": {"origin_choice": 2, "cell": {"a": 6.341, "b": 13.957, "c": 23.157}, "sites": [["Cs", "16g", 0.125, 0.125, 0.3098], ["Ag", "16g", 0.125, 0.125, 0.5609], ["Ge", "8a", 0.125, 0.125, 0.125], ["S", "32h", 0.0693, 0.2786, 0.4312]], "relaxed_in": "r²SCAN+rVV10", "starting_structure": "a guess, made by putting other elements into another crystal's structure, and relaxing or resizing it with learned potentials"}, "values": {"r²SCAN_gap_without_the_coupling_eV": 2.39, "r²SCAN_gap_with_the_coupling_eV": 2.38, "valence_top_at": "near k = (0.22, 0.01, 0.01)", "conduction_bottom_at": "Γ", "valence_spin_splitting_meV": 0, "valence_spin_splitting_coefficient_α_eV_Å": 0, "conduction_spin_splitting_meV": 0, "conduction_spin_splitting_coefficient_α_eV_Å": 0}, "ground_state": {"method": "r²SCAN+rVV10", "program": "dft", "energy_above_hull_meV_per_atom": 0, "magnetic_order": "none"}, "notes_on_the_results": {"notes": ["Without the coupling, neither edge is a threefold level that lies clear of the other bands, so no split-off energy is given."]}, "run_times": {"this_property": ["r²SCAN single point, 2 runs (18 atoms): 14 s (20 k-points) and 35 s (80 k-points) on 4 vCPUs (Intel Xeon).", "r²SCAN single point with band energies (18 atoms, 20 k-points, bands at 45 k-points): 7 s on 16 vCPUs (AMD EPYC).", "r²SCAN single point with band energies (18 atoms, 20 k-points, bands at 16 k-points): 37 s on 4 vCPUs (Intel Xeon).", "r²SCAN+SOC single point with band energies (18 atoms, 20 k-points, with a search for the band edges over many further k-points): 33 s on 16 vCPUs (Intel Xeon).", "Together these used 16 vCPU-minutes."]}}